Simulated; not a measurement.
{"film": "NiSi2", "face": "NiSi₂(111)", "precursor": "Ni(CO)4", "co_reactants": ["SiH3CH3"], "about": "A calculated cycle of thermal atomic layer deposition (ALD), in growth on one face of the film itself, so it says nothing of nucleation on another material. Its values are calculated, and use a measurement only where they say so. The precursor and the process may never have been tried, and volatility wasn't calculated. * marks an adsorbed species, (g) a gas and (s) a solid. Formulas show which atoms are joined, and no multiple bonds.", "caveat": "In rev-vdW-DF2's tests of this slab with Cl, CO and an adatom, a finer k-mesh than the energies' moved an energy of adsorption by up to 0.02 eV (2.5%), a wider cell (where the site was the same) by 0.009 eV (1.1%), and more held layers by 0.01 eV (1.2%), where the percentages are of those energies' mean size.", "series": ["Thermal ALD on NiSi₂(111) with SiH3CH3, in which the metal's precursor changes", "Thermal ALD on NiSi₂(111) from Ni(CO)4, in which the co-reactant changes", "Thermal ALD from Ni(CO)4 and SiH3CH3, in which the film or its face changes"], "method": {"slab": "The slab was cut from the crystal at rev-vdW-DF2's lattice (a = 5.437 Å), and is 10.9 Å thick, with its lowest 50% of atoms held and Si outermost. In rev-vdW-DF2 it had the lowest surface energy of 18 endings of 9 low-index faces that aren't polar, each in its smallest cell, at chemical potentials midway between those of the film's equilibria with its two neighbouring solids.", "dft": "Plane-wave PAW DFT in our DFT code. Each adsorbed fragment and each step was calculated alone on a slab about 11 to 14 Å wide. Learned potentials proposed poses and paths, and rev-vdW-DF2 gave the structures and the adsorbates' harmonic vibrations. r²SCAN+rVV10, optB88-vdW and RPBE are single points on those. optB88-vdW is close kin to rev-vdW-DF2, so their agreement shows little. RPBE has no dispersion, and can leave a molecule unbound on those structures, which acts as a false barrier to its landing, so its kinetics means little for bulky precursors.", "network": "The steps were listed by rule: the loss of each ligand, the scissions of small fragments, chosen transfers of H and of ligands, and the ways to volatile products. A step outside that list may be faster. A metal complex or silane that any of our cycles doses is taken only in the pose in which it lands, even where a step makes it on the face. Some have a form that is lower by 0.2 to about 2 eV, so such a step can be far too slow. No step here joins C* to C2*, which can matter. ", "rates": "Harmonic transition-state theory, on the adsorbates' own modes less a saddle's lowest, with those under 50 cm⁻¹ raised to that, and ideal gases with their full entropy. There's no tunnelling, and equivalent paths count once. Diffusion and a molecule's landing in its adsorbed state are assumed to have no barrier. An atom joins or leaves a solid, with no barrier, as a bare adatom. On a flat face a lone one usually lies well above the solid, so the last ligand may leave more easily at a real step or island. A metal atom can also do so with one of the face's O, as at a kink, and in a further run with one halogen. Either can give etching, which may or may not be real. Where DFT's layers of a compound film's own elements, or of Al or Zn, gather into islands, atoms also pass straight between those and the solids, which can speed etching as well as growth, though a step's values are a lone adatom's. Other atoms first have to leave theirs.", "simulation": "Our own mean-field rate equations, with 15 sites a nm² and nothing fitted to measurements, ran from the clean face for up to 100 cycles. Residues can go on building up for thousands, so even a growth that isn't marked as still changing may later fall, or stop. By-products never return, one with a metal, Si or B but no C or H leaves no faster than its vapour pressure in that functional allows (where it isn't also a reactant, and the calculated solids and 100 Pa of O2 can make it up; RPBE's is often many powers of ten above the others', and can give false etching), and the face keeps its structure. In a cycle, residues stay on top and block the face, and a solid that their chemical potentials favour is only noted. The precursor was also run by itself, on the steps that all its cycles on this face share, and once more with its metal's carbides, nitrides, oxides and phosphides free to grow and one atomic layer of the film within reach. Any carbon of its own can also become graphite, with no barrier, in a third such run, and in no other. In those three its own O, and its N except on a nitride, are crowded as its other fragments are. No other solid has a surface of its own, so the model can miss the growth of an oxide that ends a real window. The cycles ended sooner only where they repeated exactly, or were very slow to integrate. Any others are marked as still changing if their deposit varied by over 5% plus 0.005 atoms a nm² in the last 30, unless they swing. A swing's mean can depend on the time steps. The metal and each calculated compound of the film's two elements can grow, with no barrier to nucleation or to mixing, though a bare metal atom reaches a compound only through its pure solid, and one atomic layer of the earlier film can react in each cycle, or in the whole of a reactant's run by itself. Many windows rest on that depth. Si or B that nothing takes up stays adsorbed, so its dose limits itself by assumption. Bare foreign adatoms that are under 1e-20 a site name no solid, unless the face also holds islands of them, or bare carbon chains.", "crowding": "A fragment's binding weakens as in DFT's layers of it, or of one with the same two or more atoms other than H, and steeply beyond the densest, which a small cell can make too sharp for a large ligand. Any other, and NH3, is raised by the layer's spreading pressure times its van der Waals footprint, and if it's volatile by at most its binding. Any attraction in DFT's layers is left out, unless single atoms gather into islands. A gas with a calculated vapour pressure counts as volatile above 1e-4 Pa, a sharp switch that can itself start or stop the growth. Only this cycle's own layers lend their curves, so another cycle on this face may crowd the same fragment differently. A molecule that may lie on top of the layer takes almost no room, so one that evaporates slowly can pile up past a layer. A metal complex's saddle is raised as its reactants are, and any other by the mean of its two sides. There are no hydrogen bonds between unlike species, so NH3 and H2O are hindered too much. In 5678 of our rev-vdW-DF2 calculations of a fragment or a saddle in a layer of another, made after this rule was chosen, the mean rise was 0.52 eV, and 0.80 eV by this rule, whose mean error was 0.50 eV (77% of the rises' mean size). 40% of those layers were of O, CO, Cl or F, and 75% on pure metals. A full layer can jam, since a step's products need their whole size in it, which can give a false lack of growth. Growth can be very sensitive to those sizes: making one residue 7% smaller cut one cycle's a hundredfold, and giving fragments that differ only in H their own sizes, in place of one, moved some onsets by over 200 K, in several functionals alike. The model also assumes that H crowds only H, that bare metal atoms crowd only each other, that a co-reactant's own O, N, halogen, Si, B, Al or Zn species crowd only each other (but for O beside a halide or oxide precursor), and that all the rest crowd each other. In DFT's layers those groups do crowd each other. The assumption stands in for a real layer's defects and for reactions on top of it, so the groups' amounts can add up to more than a real face holds. One further run has a single group."}, "checks_against_measurements": ["This model missed our pass mark against published processes (70% of each outcome right, and temperatures within 50 K, better than guessing their median and 75% in order). So did an earlier version, whose cases guided its changes. It ran at its own doses, on flat faces, and is fitted to no case, but wasn't built blind to any. Growth counted, self-limited or not, at any temperature that the paper tried, unless one foreign solid stayed favoured. The figures are rev-vdW-DF2's. Its new cases are too few for a pass. Of 6 processes that grew the metal, it grew it in 3, but all of those are just old cases with one more dose. In 6 that grew an oxide or a nitride, it grew no metal, but nothing else either. For 7 precursors, its temperatures of decomposition were a mean 219 K from the published ones (42% of the absolute temperature; +162 K with its sign), or 120 K (23%; +40 K) if their carbon can become graphite, against 85 K for guessing their median. Many of the published ones are only upper bounds, and one is disputed. On the old cases, which are no test of the changes, it grew the metal in 19 of the 24 that did (RPBE in 4, and rev-vdW-DF2 in 2 if every adsorbate crowds every other), and wrongly in 3 of the 11 that didn't. It was off by 78 K (16%; +58 K) in 18 lowest reported temperatures of growth, against 47 K for guessing, and by 267 K (50%; +255 K) in 8 of decomposition, or 126 K (24%; +37 K) with graphite, against 86 K. Temperatures outside 50 to 650 °C count as those ends, and without graphite 9 of the 15 precursors didn't decompose below 650 °C. Most of the processes that grew the metal burn the ligands of Ru, Rh or Ir, and none confirms the model's growth from a chloride, or of a silicide or an aluminide.", "Against the tabulated enthalpies of 26 whole reactions of 12 precursors (halides, carbonyls and RuO₄), for each molecule of precursor, the mean absolute error was 1.57 eV (47% of the mean size) in rev-vdW-DF2, 1.59 (47%) in r²SCAN+rVV10, 1.94 (57%) in optB88-vdW and 1.76 (52%) in RPBE. Every one was too far uphill in every method, so the methods' spread doesn't show this error. VASP repeated three of them in all but RPBE, and was a further 0.05 to 0.36 eV uphill (2% to 13% of the error). In rev-vdW-DF2, 93 differences between them of over 0.3 eV (5.1 on average) were 15% off, and 95% had the right sign. So rev-vdW-DF2 missed our pass mark (0.5 eV and 15%). For 3 that burn two precursors' ligands, the mean absolute error was 5.53 eV (8.9% of the mean size) in rev-vdW-DF2, 4.46 (7.1%) in r²SCAN+rVV10, 5.67 (9.1%) in optB88-vdW and 4.88 (7.8%) in RPBE. So rev-vdW-DF2 missed our pass mark (the same).", "Against 15 barriers of small molecules on Ru, Rh, Ir and NiAl, derived from measurements (three are those of functionals that match molecular beams, one of them RPBE), the mean absolute error was 0.41 eV (46% of the mean size) in rev-vdW-DF2, 0.50 (55%) in r²SCAN+rVV10, 0.35 (39%) in optB88-vdW and 0.16 (18%) in RPBE. On average rev-vdW-DF2 put the 7 from the gas 0.56 eV (77%) too low, the 5 splittings on the surface 0.29 eV (31%) too low and the 3 recombinations 0.28 eV (22%) too high. In rev-vdW-DF2, 29 differences between them of over 0.2 eV (0.87 on average) were 58% off, and 86% had the right sign. So rev-vdW-DF2 missed our pass mark (0.2 eV and 25%, with differences under 50% off and 85% right in sign). RPBE met it. Trends between faces are barely tested. No measured case had a halogen, a precursor or a large ligand, or was on Mo or a silicide.", "Against 9 binding energies of H, O and small molecules on Ru, Rh and Ir, derived from measurements, the mean absolute error was 0.33 eV (29% of the mean size) in rev-vdW-DF2, 0.49 (43%) in r²SCAN+rVV10, 0.33 (29%) in optB88-vdW and 0.29 (25%) in RPBE. In rev-vdW-DF2, all of them were too strong. RPBE's error is mostly that of NH₃ and two alkanes, which it binds too weakly or not at all. So rev-vdW-DF2 missed our pass mark (0.2 eV and 25%, with differences under 50% off and 85% right in sign). Trends between faces are barely tested. No measured case had a halogen, a precursor or a large ligand, or was on Mo or a compound."], "this_network": {"fragments": 45, "steps": {"with a saddle": 65, "with no saddle on their lowest proposed path": 2, "dropped, since a fragment of theirs falls apart by itself": 1}, "layers": 14}, "how_steps_are_given": "All are for the bare face, and count from reactants that lie apart, so crowding changes them. A rate is the constant times each reactant's coverage, and a landing's is for one site at its dose's pressure. The lists of fastest steps rank only scissions, chosen transfers and desorption, and not additions or most other reverse steps, which may be faster.", "cycle": {"simulation": "rev-vdW-DF2's at 375 °C", "outcome": "unlimited growth, with solid C favoured", "its last cycle's balance for each Ni atom, to two figures, without traces but with side reactions, which an endless supply of gas can make huge": "Ni(CO)4(g) + 2 SiH3CH3(g) → NiSi2(s) + 0.88 C2H4(g) + 0.055 C2H2(g) + 4 CO(g) + 4 H2(g) + 0.12 CH3(g)", "route": "One closed route along that cycle's net flows, for one unit of NiSi2. Others run beside it, so its net reaction needn't be the balance.", "net": {"reaction": "Ni(CO)4(g) + 2 SiH3CH3(g) → NiSi2(s) + C2H4(g) + 4 CO(g) + 4 H2(g)", "electronic energy, and free energy at 200, 300 and 400 °C with each gas at 1 bar, in eV": {"rev-vdW-DF2": [3.28, -0.67, -1.38, -2.1], "r²SCAN+rVV10": [3.63, -0.31, -1.03, -1.75], "optB88-vdW": [3.47, -0.47, -1.19, -1.91], "RPBE": [3.47, -0.47, -1.19, -1.91]}, "by_other_methods": {"about": "Enthalpy at 298 K, partly from measurement. The gases and the solid's free atoms are in each method, in Gaussians, with rev-vdW-DF2's vibrations. It has no spin–orbit coupling, whose lowering of a heavy atom would put deposition further downhill. No rate or simulation uses it. Against the tabulated enthalpies of 12 reductions of gaseous halides and oxides by H₂, the mean absolute error was 0.46 eV (20% of the mean size) in ωB97M-V, 0.55 (23%) in ωB97M(2) and 0.35 (15%) in CCSD(T). So ωB97M-V missed our pass mark (0.5 eV and 15%). On the 26 reactions by which the slabs' methods were checked, the mean absolute error was 0.72 eV (21% of the mean size) in ωB97M-V, 0.85 (25%) in ωB97M(2) and 0.32 (9.4%) in CCSD(T). On the 3 that burn ligands, the mean absolute error was 1.68 eV (2.7% of the mean size) in ωB97M-V, 1.68 (2.7%) in ωB97M(2) and 0.32 (2.1%) in CCSD(T) (on the 1 that gave a value). No scored case had Rh or Ir. The double hybrid ωB97M(2) can break down on Ni and Co complexes: it gives 4.0 eV for Ni(CO)4 → Ni + 4 CO, over twice CCSD(T)'s 1.9. No scored case had Co.", "enthalpy_at_25_°C_eV": {"CCSD(T)": 1.96, "ωB97M-V": 1.22, "ωB97M(2)": 4.4}}}, "doses": [{"dose": "Ni(CO)4", "sum": "Ni(CO)4(g) + 2 Si* → NiSi2(s) + 4 CO(g)", "steps": [{"step": "Ni(CO)4(g) → Ni(CO)4*", "rev-vdW-DF2": [-0.37, 0.0, 3.8, 3.6, 3.4], "r²SCAN+rVV10": [-0.43, 0.0, 3.8, 3.7, 3.7], "optB88-vdW": [-0.5, 0.0, 3.8, 3.7, 3.7], "RPBE": [0.2, 0.2, -2.0, -1.4, -0.9]}, {"step": "Ni(CO)4* → Ni(CO)3* + CO*", "rev-vdW-DF2": [-0.16, 0.44, 7.4, 8.1, 8.7], "r²SCAN+rVV10": [-0.22, 0.42, 7.6, 8.3, 8.8], "optB88-vdW": [-0.1, 0.51, 6.7, 7.5, 8.1], "RPBE": [0.28, 0.98, 1.6, 3.4, 4.6], "bonds_at_the_saddle": "Ni–C 2.29 Å", "log10_prefactor": 12.0}, {"step": "Ni(CO)3* → Ni(CO)2* + CO*", "rev-vdW-DF2": [0.33, 0.33, 9.5, 10.0, 10.3], "r²SCAN+rVV10": [0.37, 0.37, 8.7, 9.3, 9.8], "optB88-vdW": [0.31, 0.31, 9.7, 10.2, 10.5], "RPBE": [0.21, 0.24, 9.9, 10.3, 10.6], "bonds_at_the_saddle": "Ni–C 2.64 Å", "log10_prefactor": 12.9}, {"step": "Ni(CO)2* → Ni(CO)* + CO*", "rev-vdW-DF2": [0.45, 0.72, 4.9, 6.2, 7.1], "r²SCAN+rVV10": [0.37, 0.67, 5.4, 6.6, 7.4], "optB88-vdW": [0.51, 0.79, 4.1, 5.5, 6.5], "RPBE": [0.41, 0.74, 4.5, 5.9, 6.9], "bonds_at_the_saddle": "Ni–C 2.32 Å", "log10_prefactor": 12.5}, {"step": "Ni(CO)* → Ni* + CO*", "note": "Its lowest proposed path had no saddle. Any further barrier is the height of a pose on that path over the lowest one.", "rev-vdW-DF2": [1.27, 1.35, -1.1, 1.5, 3.3], "r²SCAN+rVV10": [1.35, 1.49, -2.6, 0.3, 2.3], "optB88-vdW": [1.24, 1.3, -0.6, 1.9, 3.6], "RPBE": [1.28, 1.38, -1.4, 1.2, 3.1], "log10_prefactor": 13.3}, {"step": "CO* → CO(g)", "times": "4", "rev-vdW-DF2": [0.26, 0.26, 13.0, 13.1, 13.1], "r²SCAN+rVV10": [0.31, 0.31, 12.6, 13.0, 13.1], "optB88-vdW": [0.27, 0.27, 13.0, 13.1, 13.1], "RPBE": [-0.03, 0.0, 13.0, 13.1, 13.1], "log10_prefactor": 15.4}, {"step": "Ni* → Ni(s)", "reaction_energy_eV": {"rev-vdW-DF2": 0.28, "r²SCAN+rVV10": 0.28, "optB88-vdW": 0.23, "RPBE": 0.4}}, {"step": "1/2 Ni(s) + Si* → 1/2 NiSi2(s)", "times": "2", "reaction_energy_eV": {"rev-vdW-DF2": -0.59, "r²SCAN+rVV10": -0.73, "optB88-vdW": -0.47, "RPBE": -0.49}}]}, {"dose": "SiH3CH3", "sum": "2 SiH3CH3(g) → C2H4(g) + 4 H2(g) + 2 Si*", "steps": [{"step": "SiH3CH3(g) → SiH3CH3*", "times": "2", "rev-vdW-DF2": [-0.28, 0.0, 5.1, 5.0, 5.0], "r²SCAN+rVV10": [-0.28, 0.0, 5.1, 5.0, 5.0], "optB88-vdW": [-0.35, 0.0, 5.1, 5.0, 5.0], "RPBE": [0.14, 0.14, 1.3, 1.8, 2.2]}, {"step": "SiH3CH3* → SiH2CH3* + H*", "times": "2", "rev-vdW-DF2": [-0.75, 0.73, 4.8, 6.0, 6.9], "r²SCAN+rVV10": [-0.98, 0.67, 5.4, 6.5, 7.3], "optB88-vdW": [-0.73, 0.81, 3.9, 5.3, 6.3], "RPBE": [-0.61, 0.88, 3.2, 4.7, 5.8], "bonds_at_the_saddle": "Si–H 1.76 Å", "log10_prefactor": 12.5}, {"step": "SiH2CH3* → SiHCH3* + H*", "times": "2", "rev-vdW-DF2": [0.07, 0.76, 4.4, 5.8, 6.7], "r²SCAN+rVV10": [-0.02, 0.85, 3.5, 5.0, 6.1], "optB88-vdW": [0.15, 0.86, 3.4, 4.9, 6.0], "RPBE": [0.12, 0.85, 3.5, 5.0, 6.1], "bonds_at_the_saddle": "Si–H 1.58 Å", "log10_prefactor": 12.5}, {"step": "SiHCH3* → SiCH3* + H*", "times": "2", "rev-vdW-DF2": [-0.04, 0.41, 9.1, 9.8, 10.2], "r²SCAN+rVV10": [-0.09, 0.44, 8.8, 9.5, 10.0], "optB88-vdW": [-0.06, 0.43, 8.9, 9.6, 10.1], "RPBE": [-0.14, 0.37, 9.6, 10.2, 10.6], "bonds_at_the_saddle": "Si–H 2.05 Å", "log10_prefactor": 13.4}, {"step": "SiCH3* → CH3* + Si*", "times": "2", "rev-vdW-DF2": [-0.48, 0.99, 2.5, 4.3, 5.5], "r²SCAN+rVV10": [-0.48, 1.12, 1.2, 3.2, 4.6], "optB88-vdW": [-0.52, 1.01, 2.3, 4.1, 5.4], "RPBE": [-0.39, 1.1, 1.3, 3.3, 4.7], "bonds_at_the_saddle": "C–Si 2.22 Å", "log10_prefactor": 13.0}, {"step": "CH3* → CH2* + H*", "times": "2", "rev-vdW-DF2": [1.03, 1.88, -6.0, -2.8, -0.5], "r²SCAN+rVV10": [1.08, 2.01, -7.5, -4.0, -1.6], "optB88-vdW": [1.02, 1.93, -6.6, -3.3, -1.0], "RPBE": [1.15, 2.03, -7.7, -4.2, -1.7], "bonds_at_the_saddle": "C–H 1.75 Å", "log10_prefactor": 13.7}, {"step": "2 CH2* → C2H4*", "rev-vdW-DF2": [-0.92, 0.74, 4.8, 6.2, 7.2], "r²SCAN+rVV10": [-0.96, 0.72, 5.0, 6.4, 7.4], "optB88-vdW": [-0.93, 0.76, 4.7, 6.1, 7.1], "RPBE": [-1.06, 0.73, 4.9, 6.3, 7.3], "bonds_at_the_saddle": "C–C 2.28 Å", "log10_prefactor": 12.8}, {"step": "C2H4* → C2H4(g)", "rev-vdW-DF2": [1.13, 1.13, 5.5, 7.4, 8.8], "r²SCAN+rVV10": [1.31, 1.31, 3.6, 5.9, 7.5], "optB88-vdW": [1.15, 1.15, 5.3, 7.3, 8.7], "RPBE": [0.57, 0.57, 11.5, 12.4, 13.0], "log10_prefactor": 17.4}, {"step": "2 H* → H2*", "times": "4", "rev-vdW-DF2": [0.52, 1.32, 0.0, 2.3, 3.9], "r²SCAN+rVV10": [0.79, 1.58, -2.8, 0.0, 1.9], "optB88-vdW": [0.54, 1.36, -0.5, 1.9, 3.5], "RPBE": [0.45, 1.36, -0.5, 1.9, 3.5], "bonds_at_the_saddle": "H–H 1.08 Å", "log10_prefactor": 13.9}, {"step": "H2* → H2(g)", "times": "4", "rev-vdW-DF2": [0.05, 0.05, 11.3, 11.2, 11.1], "r²SCAN+rVV10": [0.04, 0.04, 11.4, 11.3, 11.2], "optB88-vdW": [0.06, 0.06, 11.1, 11.1, 11.0], "RPBE": [-0.02, 0.0, 12.0, 11.8, 11.6], "log10_prefactor": 11.6}]}]}, "competing_reactions": {"fastest_steps_of_each_reactant_and_ligand": {"Ni(CO)4*": [{"step": "Ni(CO)4* → Ni(CO)4(g)", "rev-vdW-DF2": [0.37, 0.37, 12.7, 13.1, 13.1], "r²SCAN+rVV10": [0.43, 0.43, 12.1, 12.7, 13.1], "optB88-vdW": [0.5, 0.5, 11.4, 12.1, 12.6], "RPBE": [-0.2, 0.0, 13.0, 13.1, 13.1], "log10_prefactor": 16.4}, {"step": "Ni(CO)4* → Ni(CO)3* + CO*", "values": "as above"}], "SiH3CH3*": [{"step": "SiH3CH3* → SiH3CH3(g)", "rev-vdW-DF2": [0.28, 0.28, 12.3, 12.6, 12.8], "r²SCAN+rVV10": [0.28, 0.28, 12.3, 12.6, 12.8], "optB88-vdW": [0.35, 0.35, 11.6, 12.0, 12.3], "RPBE": [-0.14, 0.0, 13.0, 13.1, 13.1], "log10_prefactor": 15.1}, {"step": "SiH3CH3* → SiH2CH3* + H*", "values": "as above"}, {"step": "SiH3CH3* → SiH3* + CH3*", "rev-vdW-DF2": [-0.86, 1.59, -5.0, -2.1, 0.0], "r²SCAN+rVV10": [-1.09, 1.58, -4.8, -2.0, 0.0], "optB88-vdW": [-0.84, 1.68, -5.9, -2.8, -0.7], "RPBE": [-0.67, 1.82, -7.4, -4.1, -1.8], "bonds_at_the_saddle": "C–Si 2.27 Å", "log10_prefactor": 11.9}], "CO*": [{"step": "CO* → CO(g)", "values": "as above"}, {"step": "CO* → C* + O*", "rev-vdW-DF2": [0.62, 1.52, -4.0, -1.3, 0.7], "r²SCAN+rVV10": [0.91, 1.75, -6.4, -3.2, -1.0], "optB88-vdW": [0.46, 1.42, -3.0, -0.4, 1.4], "RPBE": [0.69, 1.74, -6.3, -3.1, -0.9], "bonds_at_the_saddle": "C–O 2.42 Å", "log10_prefactor": 12.1}]}, "the_precursor_alone": {"gases_given_off_less_taken_up_per_nm2": {"CO(g)": 8.9, "Ni(CO)4(g)": -2.2}, "left_on_each_nm2": {"Si*": 1.4}, "one_of_its_routes": "NiSi2(s) + Ni(CO)4(g) → 2 NiSi(s) + 4 CO(g)", "steps": [{"step": "Ni(CO)4(g) → Ni(CO)4*", "values": "as above"}, {"step": "Ni(CO)4* → Ni(CO)3* + CO*", "values": "as above"}, {"step": "Ni(CO)3* → Ni(CO)2* + CO*", "values": "as above"}, {"step": "Ni(CO)2* → Ni(CO)* + CO*", "values": "as above"}, {"step": "Ni(CO)* → Ni* + CO*", "values": "as above"}, {"step": "CO* → CO(g)", "times": "4", "values": "as above"}, {"step": "Ni* → Ni(s)", "values": "as above"}, {"step": "NiSi2(s) → NiSi(s) + Si*", "times": "2", "reaction_energy_eV": {"rev-vdW-DF2": 0.1, "r²SCAN+rVV10": 0.3, "optB88-vdW": -0.01, "RPBE": 0.04}}, {"step": "1/2 Ni(s) + Si* → 1/2 NiSi2(s)", "times": "2", "values": "as above"}]}, "by_thermodynamics": {"Ni(CO)4": {"reaction": "7 NiSi2(s) + Ni(CO)4(g) → 8 NiSi(s) + 2 SiO2(s) + 4 SiC(s)", "electronic energy, and free energy at 200, 300 and 400 °C with each gas at 1 bar, in eV": {"rev-vdW-DF2": [-14.94, -12.99, -12.59, -12.2], "r²SCAN+rVV10": [-15.84, -13.89, -13.49, -13.09], "optB88-vdW": [-15.77, -13.82, -13.42, -13.03], "RPBE": [-11.51, -9.56, -9.16, -8.76]}}, "SiH3CH3": {"reaction": "SiH3CH3(g) → SiC(s) + 3 H2(g)", "electronic energy, and free energy at 200, 300 and 400 °C with each gas at 1 bar, in eV": {"rev-vdW-DF2": [-0.01, -1.2, -1.38, -1.57], "r²SCAN+rVV10": [0.08, -1.11, -1.29, -1.48], "optB88-vdW": [0.03, -1.17, -1.35, -1.53], "RPBE": [0.6, -0.59, -0.77, -0.96]}}}, "decomposition_in_the_gas": {"method": "Single points in Gaussian bases in our DFT code, on PBE0-D3(BJ) structures, for the single steps that a search with the learned potential OrbMol-v2 found likeliest. Saddles have transition-state theory's rates, and bonds that break without one a ceiling, from rejoining at every collision. Surfaces, chains and routes of several steps aren't counted, and can be far faster. Against 5 measured rates of silanes' and aluminium alkyls' eliminations at high pressure, the rates were off by a mean factor of 18.1 in ωB97M-V, 19.8 in PBE0-D3(BJ) and 86.0 in r²SCAN-D4. So ωB97M-V missed our pass mark (tenfold, with differences under 50% off and 85% right in sign). No transition metal's rate was checked, nor the slowing at low pressure. These rates aren't in the simulation.", "Ni(CO)4": {"fastest_at_400_°C": "Ni(CO)4 → Ni(CO)3 + CO", "doubts": ["Some of these results are doubtful; see the notes after them."], "log10 of a ceiling on the calculated channels' forward rate per second at 200, 300 and 400 °C": {"ωB97M-V": [4.4, 5.4, 6.0], "PBE0-D3(BJ)": [3.4, 4.7, 5.5], "r²SCAN-D4": [1.8, 3.6, 4.7], "ωB97M(2)": [0.3, 2.5, 3.9], "CCSD(T)": [2.6, 4.2, 5.1]}, "notes_on_the_results": {"doubts": ["ωB97M-V's energy of Ni(CO)4 → Ni(CO)3 + CO is 29 kJ/mol below CCSD(T)'s 131 (both electronic), so the main value is unsure."]}}, "SiH3CH3": {"fastest_at_400_°C": "SiH3CH3 → SiHCH3 + H2", "doubts": ["This molecule is one of the check's. At 915 °C and high pressure, ωB97M-V's rate for single molecules is 1.8 times too slow."], "log10 of the calculated channels' forward rate per second at 200, 300 and 400 °C": {"ωB97M-V": [-14.1, -9.2, -5.7], "PBE0-D3(BJ)": [-12.9, -8.2, -4.9], "r²SCAN-D4": [-12.6, -7.9, -4.7], "ωB97M(2)": [-15.1, -10.0, -6.4], "CCSD(T)": [-14.6, -9.5, -6.0]}}}}, "simulated_growth": {"about": "Simulated every 25 °C. Growth is the metal's atoms a nm² in the last cycle, and counts from 0.15. That deposit may then still be changing, by tenfold or more. What one reactant deposits otherwise is named at about that share, and etching is a net loss of the metal. Such rates assume an endless supply of gas. Self-limited growth needn't be saturated, since the cycle may clear the residues that stop a reactant by itself. A window is where growth is self-limited, the metal's share of the deposit is within 9 at.% of the film's, the precursor doesn't go on depositing with its residues, and no foreign solid is named. One is named only if it's favoured at the end of every dose (in unlimited growth, of the precursor's), among the elements and the incomplete set of compounds, nearly all binary, that were calculated. The face also has to hold over one atom a nm² of each of its foreign elements, even if only in whole ligands, so a solid may be favoured within a window too. Of several, the one that gains most for each of its atoms is named, though another may be more stable. Where the cycles swing, and no solid passes that test in all of them, one that passes it in over half of them is named. All four functionals put every checked deposition from a halide, a carbonyl or RuO4 too far uphill, by about half of its enthalpy's mean size, so a lack of growth, or etching, may be false even where they agree.", "doubt": "Any metal from the precursor by itself grows at this compound face's rates, though it would soon cover the face, so such growth may be false. The precursor's carbon has no sink in the model's main runs, so any that stays shuts the face, and limits the growth by assumption. A lack of deposition by the precursor alone, or a window's upper end, is therefore no sign that it's stable. In the other limit, if its carbon can also become graphite with no barrier, which may be too easy, the precursor alone first goes on depositing at 275 °C in rev-vdW-DF2. At 450 °C in r²SCAN+rVV10 the cycles don't settle, but swing, and their mean is given. Such swings need the model's uniform layer, and may not be real. Near or below the simulated amounts of CH3*, DFT's layers rebuild the face or react, so their saturation is unsure, and a real face may go on reacting.", "rev-vdW-DF2": {"outcomes": {"50 to 125 °C": "no growth of NiSi2, with solid SiO2 favoured", "150 to 175 °C": "no growth of NiSi2", "200 to 350 °C": "no growth of NiSi2, with solid C favoured", "375 to 400 °C": "unlimited growth, with solid C favoured", "425 to 650 °C": "unlimited growth"}, "Ni in a cycle": [0, 0.0068, 0, 0, 0.016, 0.096, 0.37], "Si in a cycle": [0, 0.043, 0, 0, 0.032, 0.19, 0.74], "Ni from the precursor alone, with no sink for its carbon": [0, 0, 0.03, 0.12, 0.6, 1.2, 2.0], "Ni from the precursor alone, if its residues can form solids, and its carbon graphite, with no barrier": [0, 0, 0.03, 0.12, 0.6, 1.2, 2.0], "still_changing_in_the_last_cycle": "150 and 300 °C", "C left in broken ligands by its first dose": [0, 0, 0, 0, 0, 0, 0], "at_350_°C_where_the_cycles_give_no_growth": {"left_on_each_nm2": {"Si*": 16, "CH3*": 2.0}, "most_limiting_step": "Ni(CO)4* → Ni(CO)3* + CO*, in the dose and purge of Ni(CO)4. Its barrier on the bare face is 0.44 eV. Made ten times faster both ways, it raises the growth a few cycles later from 0.096 to 0.28, the most of 13 tried that pile up no residue."}}, "r²SCAN+rVV10": {"outcomes": {"50 °C": "no growth of NiSi2", "75 to 175 °C": "no growth of NiSi2, with solid SiO2 favoured", "200 to 250 °C": "no growth of NiSi2", "275 to 325 °C": "no growth of NiSi2, with solid SiC favoured", "350 to 375 °C": "no growth of NiSi2, with solid C favoured", "400 to 425 °C": "unlimited growth, with solid C favoured", "450 to 650 °C": "unlimited growth"}, "°C": [100, 150, 200, 250, 300, 350, 400], "Ni in a cycle": [0, 0, 0, 0, 0.0075, 0.061, 0.34], "Si in a cycle": [0, 0, 0, 0, 0.015, 0.12, 0.69], "Ni from the precursor alone, with no sink for its carbon": [0, 0, 0.018, 0.082, 0.62, 2.0, 4.6], "Ni from the precursor alone, if its residues can form solids, and its carbon graphite, with no barrier": [0, 0, 0.018, 0.082, 0.62, 2.0, 4.6], "where_the_layer_swings_from_cycle_to_cycle_so_that_the_last_ones'_mean_is_given": "450 °C", "C left in broken ligands by its first dose": [0, 0, 0, 0, 0, 0, 0], "at_375_°C_where_the_cycles_give_no_growth": {"left_on_each_nm2": {"Si*": 16, "CH3*": 2.6}, "most_limiting_step": "Ni(CO)4* → Ni(CO)3* + CO*, in the dose and purge of Ni(CO)4. Its barrier on the bare face is 0.42 eV. Made ten times faster both ways, it raises the growth a few cycles later from 0.15 to 0.6, the most of 13 tried that pile up no residue."}}, "optB88-vdW": {"outcomes": {"50 to 100 °C": "no growth of NiSi2", "125 °C": "no growth of NiSi2, with solid SiO2 favoured", "150 to 175 °C": "no growth of NiSi2", "200 to 350 °C": "no growth of NiSi2, with solid C favoured", "375 to 425 °C": "unlimited growth, with solid C favoured", "450 to 500 °C": "unlimited growth, off the film's composition", "525 to 650 °C": "unlimited growth"}, "°C": [100, 150, 200, 250, 300, 350, 400], "Ni in a cycle": [0, 0, 0, 0, 0, 0.11, 0.54], "Si in a cycle": [0, 0.0091, 0.015, 0, 0.0055, 0.22, 1.1], "Ni from the precursor alone, with no sink for its carbon": [0, 0.0057, 0.063, 0.55, 1.7, 3.8, 5.4], "Ni from the precursor alone, if its residues can form solids, and its carbon graphite, with no barrier": [0, 0.0057, 0.063, 0.55, 1.7, 3.8, 5.4], "earlier_cycles_that_did_grow_where_the_last_doesn't,_if_ten_or_more": {"150 °C": 33, "175 °C": 16}, "C left in broken ligands by its first dose": [0, 0, 0, 0, 0, 0, 0], "at_350_°C_where_the_cycles_give_no_growth": {"left_on_each_nm2": {"Si*": 12, "CH3*": 2.9}, "most_limiting_step": "Ni(CO)4* → Ni(CO)3* + CO*, in the dose and purge of Ni(CO)4. Its barrier on the bare face is 0.51 eV. Made ten times faster both ways, it raises the growth a few cycles later from 0.11 to 0.34, the most of 14 tried that pile up no residue."}}, "RPBE": {"outcomes": {"50 to 650 °C": "no growth of NiSi2"}, "°C": [100, 150, 200, 250, 300, 350, 400], "Ni in a cycle": [0, 0, 0, 0, 0, 0, 0], "Si in a cycle": [0, 0, 0, 0, 0, 0, 0], "Ni from the precursor alone, with no sink for its carbon": [0, 0, 0, 0, 0, 0, 0], "Ni from the precursor alone, if its residues can form solids, and its carbon graphite, with no barrier": [0, 0, 0, 0, 0, 0, 0], "still_changing_in_the_last_cycle": "600 to 625 °C", "C left in broken ligands by its first dose": [0, 0, 0, 0, 0, 0, 0], "at_400_°C_where_the_cycles_give_no_growth": {"left_on_each_nm2": {"Si*": 1.5}, "most_limiting_step": "SiH3CH3* → SiH2CH3* + H*, in the dose and purge of SiH3CH3. Its barrier on the bare face is 0.88 eV. Made ten times faster both ways, it raises the growth a few cycles later from 1e-07 to 9.5e-07, the most of 14 tried that pile up no residue."}}, "rev-vdW-DF2, if every adsorbate crowds every other": {"50 to 125 °C": "no growth of NiSi2, with solid SiO2 favoured", "150 to 200 °C": "no growth of NiSi2", "225 °C": "no growth of NiSi2, with solid SiC favoured", "250 to 325 °C": "no growth of NiSi2, with solid C favoured", "350 to 650 °C": "no growth of NiSi2"}}, "one_simulated_cycle": {"about": "Cycle 34 of rev-vdW-DF2's simulation at 375 °C, on each nm². Only the largest amounts are given.", "doses": [{"dose": "Ni(CO)4", "gases_given_off_less_taken_up": {"CO(g)": 0.79, "Ni(CO)4(g)": -0.2, "H2(g)": 0.088, "C2H4(g)": 0.073, "CH3(g)": 0.0066, "C2H2(g)": 0.0057}, "left_after_its_purge": {"Si*": 15, "CH3*": 1.4}, "change_in_solids": {"NiSi2(s)": 0.19}}, {"dose": "SiH3CH3", "gases_given_off_less_taken_up": {"H2(g)": 0.69, "SiH3CH3(g)": -0.39, "C2H4(g)": 0.1, "CH3(g)": 0.017, "C2H2(g)": 0.0051}, "left_after_its_purge": {"Si*": 16, "CH3*": 1.6}, "change_in_solids": {}}]}, "simulated_window_up_to_400_°C": {"rev-vdW-DF2": "none", "r²SCAN+rVV10": "none", "optB88-vdW": "none", "RPBE": "none", "agreement": "No functional has one.", "rev-vdW-DF2, if every adsorbate crowds every other": "none"}}